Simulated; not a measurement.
{"formula": "Ca8PdGa2", "space_group": "C2/m", "property": "optical response and colour of a metal", "method": {"name": "r²SCAN", "program": "dft", "known_error": "In our tests on 21 metals, its reflectance near 633 nm missed the measured one by 4 percentage points in the median, but by 19 to 28 in copper, TiN and AuAl₂, and in an earlier test by 38 in VN."}, "notes": ["The spectrum is that of independent particles, without local fields or spin–orbit coupling. The free electrons' damping isn't calculated, but taken as 0.1 eV. The transitions between bands are smeared by 0.1 eV, and their lifetimes, which would smooth peaks and dips, are left out.", "A reflectance is a flat surface's at normal incidence, and the colour is that of its mirror reflection in daylight. They and ε are means over polarisations. The film is free-standing and has that mean ε, and the sunlight is AM1.5G. The sphere is far smaller than the wavelength, and a value for a range is a mean over photon energy.", "The lowest plasmon is taken as the first energy at which ε₁ rises through zero with an ε₂ under 2, or under 5 if that zero is sharp. The strongest peak of energy loss can lie far higher. Over 8 eV ε₁ often grazes zero, so the plasmon can be many eV wide, and another zero could have counted. Its energy hasn't been tested against measurement."], "values": {"unscreened_plasma_energy_of_free_electrons_eV": 2.03, "least_unscreened_plasma_energy_over_polarisations_eV": 1.78, "polarisation_of_plasmon_and_onset": "in the direction in which the crystal conducts best", "lowest_plasmon_eV": 10.31, "interband_onset_eV": null, "reflectance_percent": {"450 nm": 52, "550 nm": 53, "633 nm": 56, "650 nm": 57}, "permittivity_at_633_nm": {"ε1": -5.3, "ε2": 12}, "interband_ε2": {"0.5 eV": 46, "0.75 eV": 40, "1 eV": 35, "1.25 eV": 24, "1.5 eV": 19, "2 eV": 12, "3 eV": 5.8, "5 eV": 3.5}, "plasmonic_quality_−ε1/ε2_at_633_nm": 0.44, "colour_CIELAB": {"L*": 78, "a*": 0, "b*": 1, "C*": 1}, "sunlight_absorbed_by_an_opaque_piece_percent": 43, "daylight_through_a_10_nm_film_percent": 37, "width_of_hyperbolic_range_eV": 0.0, "absorption_of_a_small_sphere_in_water_um2_per_um3": {"400 to 700 nm": 31, "700 to 1350 nm": 6.9}, "mean_interband_ε2_from_800_to_2500_nm": 32}, "structure": {"cell": {"a": 18.559, "b": 5.22, "c": 7.178, "beta": 107.08}, "sites": [["Ca", "4i", 0.0958, 0, 0.4371], ["Ca", "4i", 0.1611, 0, 0.9601], ["Ca", "4i", 0.2924, 0, 0.6919], ["Ca", "4i", 0.4698, 0, 0.2045], ["Pd", "2a", 0, 0, 0], ["Ga", "4i", 0.3157, 0, 0.2886]], "relaxed_in": "r²SCAN", "starting_structure": "a calculated one from the Alexandria database"}, "ground_state": {"method": "r²SCAN", "program": "dft", "energy_above_hull_meV_per_atom": 44, "magnetic_order": "none"}, "notes_on_the_results": {"notes": ["The free electrons' plasma energy is 2.03 eV (2.2 at 36° from c, 2.1 along b and 1.8 at 53° from a). The plasmon is given for light polarised in the direction in which the crystal conducts best. That polarisation's ε₁ first rises through zero at 0.31 eV, but with an ε₂ of 68 that is too damped to count as a plasmon. The lowest zero that is sharp, or has little loss, is the plasmon at 10.31 eV.", "For light polarised in the direction in which the crystal conducts best, the ε₂ of the transitions between bands is already over 1 at 0.3 eV, the lowest energy that is looked at, so no onset is given. A clear window, in which it stays under 1 just above the plasmon, is looked for only where the plasmon lies under 5 eV.", "At 633 nm, by axis, ε is −8.1 + 12i at 33° from a, −5.4 + 14i at 16° from c and −2.5 + 10i along b. Depending on the polarisation, the reflectance runs from 49 to 62%, a contrast of 13 points.", "The absorption of a small sphere of it in water has no strong, clear peak between 0.5 and 5 eV, but rises to 79 μm² per μm³ by 5 eV. The sphere's plasmon needs ε₁ near −3.5 and a small ε₂.", "From 4.74 eV to 5.60 eV, ε₁ is negative for one polarisation and positive for another, and that is the widest of several such stretches. But to count as hyperbolic it has to be larger in size than ε₂ in both, and no such range is 0.05 eV wide. Within that stretch it comes nearest at 4.96 eV, where ε is −0.62 + 3.2i at 51° from c and 0.39 + 3.2i at 33° from a."]}, "run_times": {"this_property": ["r²SCAN single point with independent-particle optics (11 atoms, 200 k-points, 100-point k-mesh for the optics, 198 bands, k·p interpolation between the k-points): 58 s on 16 vCPUs (AMD EPYC)."]}}